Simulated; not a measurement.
{"formula": "Sr8Bi3AsI4", "space_group": "R-3m", "property": "Bader charges", "method": {"name": "r²SCAN+rVV10, with Bader's analysis of the density", "program": "our DFT code", "known_error": "In our tests on over 100 crystals, our DFT code's and VASP's mean charges of an element differed by 0.01 e in the median, and by about 0.3 e at most, in perchlorates, where our DFT code's match a calculation with all the electrons."}, "notes": ["A Bader charge is not an oxidation state: in a salt it's usually smaller, and in an alloy it also counts how the atoms share the space.", "Our own script averages the atoms' charges, and gives any maximum of the density on a bond between two like atoms of a non-metal or metalloid to those atoms.", "The values leave out spin–orbit coupling.", "The remaining notes are on the crystal's structure and ground state.", "The ground state's two gaps alone don't show whether spin–orbit coupling has inverted the bands.", "Without spin–orbit coupling, the gap in r²SCAN+rVV10 of a compound of Pb, Bi or Po can be far wider than the real one, as it is in PbTe and Bi₂Te₃.", "With spin–orbit coupling a gap in r²SCAN+rVV10 is usually too narrow, unless the bands are inverted, so it needn't be nearer the real one than the gap without."], "values": {"mean_charges_e": {"Sr": 1.43, "Bi": -1.96, "As": -2.06, "I": -0.88}, "mean_basin_volumes_Å3": {"Sr": 22.0, "Bi": 58.8, "As": 49.9, "I": 55.8}}, "structure": {"cell": {"a": 9.624, "c": 23.384}, "sites": [["Sr", "6c", 0, 0, 0.2388], ["Sr", "18h", 0.1605, 0.8395, 0.57], ["Bi", "9d", 0.5, 0, 0.5], ["As", "3b", 0, 0, 0.5], ["I", "3a", 0, 0, 0], ["I", "9e", 0.5, 0, 0]], "relaxed_in": "r²SCAN+rVV10", "starting_structure": "a calculated one from the Alexandria database"}, "ground_state": {"method": "r²SCAN+rVV10", "program": "our DFT code", "energy_above_hull_meV_per_atom": 20, "magnetic_order": "none"}, "run_times": {"this_property": ["Our DFT code, r²SCAN+rVV10 single point with Bader charges (16 atoms, 4×4×4 k-mesh): 63 s on 4 vCPUs (Intel Xeon)."]}}